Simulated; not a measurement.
{"formula": "SrZn2Al2", "space_group": "I4/mmm", "property": "relaxed structure and formation energy", "method": {"name": "r²SCAN", "program": "dft", "known_error": "On alloys and other crystals with few anions or none in our tests, it missed measured formation enthalpies by 0.05 eV per atom and volumes by 1.5% on average. Its competing phases and elements may have used any of our builds. Put on one zero, their energies agreed within 0.13 meV per atom in nine of ten, but about one magnetic run in fifty ended in another state."}, "notes": ["A learned potential took the relaxation's first steps, and DFT finished it. No distortion of lower symmetry was looked for, except any that an order of spins or orbitals brings, so the crystal may be unstable against one.", "The hull is built from a list of measured and predicted phases of these elements, in the same method. Most of those were relaxed by a learned potential and then loosely by DFT, which in a few left the potential's cell as it was.", "The states at the Fermi level are averaged over about 0.1 eV.", "The formation energy is relative to fcc Sr (ferromagnetic in r²SCAN, unlike the real metal; the moments lower that metal by about 8 meV per Sr atom), hcp Zn and fcc Al."], "structure": {"cell": {"a": 4.402, "c": 10.843}, "sites": [["Sr", "2a", 0, 0, 0], ["Zn", "4d", 0, 0.5, 0.25], ["Al", "4e", 0, 0, 0.3773]], "relaxed_in": "r²SCAN", "before_relaxation": {"source": "a calculated one from the Open Quantum Materials Database", "space_group": "I4/mmm", "cell": {"a": 4.406, "c": 10.931}, "sites": [["Sr", "2a", 0, 0, 0], ["Zn", "4d", 0, 0.5, 0.25], ["Al", "4e", 0, 0, 0.3788]]}}, "values": {"formation_energy_eV_per_atom": -0.257, "energy_above_hull_meV_per_atom": 72, "cohesive_energy_eV_per_atom": 2.64, "band_gap_eV": 0.0, "states_at_fermi_level_per_eV_per_atom": 0.36, "unenhanced_sommerfeld_coefficient_mJ_per_K2_per_mol_of_atoms": 0.85, "density_g_per_cm3": 4.3, "volume_Å3_per_atom": 21.02, "magnetic_order": "none", "dimensions_of_bonding": 3, "is_polar": false, "nearest_neighbours_Å": {"Zn–Al": 2.6, "Sr–Al": 3.39}, "neighbours": {"Sr": "8 Al at 3.39 Å and 8 Zn at 3.49 Å", "Zn": "4 Al at 2.60 Å, 4 Zn at 3.11 Å and 4 Sr at 3.49 Å [distorted cuboctahedron]", "Al": "4 Zn at 2.60 Å, 1 Al at 2.66 Å and 4 Sr at 3.39 Å"}, "lowest_mixture_of_other_formulas": [{"formula": "SrZnAl3", "space_group": "I4mm", "share_of_atoms": 0.667, "formation_energy_eV_per_atom": -0.316, "structure_is_by_analogy": true}, {"formula": "SrZn5", "space_group": "Pnma", "share_of_atoms": 0.267, "formation_energy_eV_per_atom": -0.26, "structure_is_from": "the Materials Project"}, {"formula": "SrZn2", "space_group": "Imma", "share_of_atoms": 0.067, "formation_energy_eV_per_atom": -0.246, "structure_is_from": "the Materials Project"}], "energy_above_that_mixture_meV_per_atom": 39}, "notes_on_the_results": {"notes": ["The crystal lies 72 meV per atom above another structure of this formula, one built by analogy with a form of CaZn₂Al₂, in space group I4/mmm too but with its atoms arranged differently. That structure has a formation energy of −0.329 eV per atom and 20.4 Å³ per atom, and is listed with 5 atoms in its primitive cell. On its own mesh of k-points, that structure's gap is zero in r²SCAN.", "No lower state came from starting with parallel spins."]}, "run_times": {"relaxation_and_ground_state": ["The learned potential PET-MAD, first guess at the structure, which DFT may not use (5 atoms): 10 s on 4 vCPUs (AMD EPYC).", "r²SCAN single point, 5 runs (5 atoms): from 5 s (288 k-points, spin-polarised, light settings) to 8 s (864 k-points) on 4 vCPUs, summing to 32 s.", "r²SCAN relaxation, 2 runs (5 atoms): 8 s (400 k-points, 7 steps) and 9 s (864 k-points, 4 steps) on 4 vCPUs (AMD EPYC).", "r²SCAN single point with band energies (5 atoms, 512 k-points, bands at 184 k-points): 11 s on 4 vCPUs (AMD EPYC).", "Together these used 4.7 vCPU-minutes."]}}